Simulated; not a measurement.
{"subject": "Segregation of C to the coincidence interface of Ru(0001) with Ti-terminated TiN(111)", "series": ["Guests at the coincidence interface of Ru(0001) with Ti-terminated TiN(111), in which the guest changes", "C at the interfaces of Ru (hcp), in which the other material or the faces that meet changes"], "method": "Plane-wave PAW r²SCAN, at a cutoff of 510 eV, with no spin–orbit coupling, zero-point energy or entropy. The periodic cell has 187 sites and one guest for every 1.01 nm² of the interface, 10.8 Å from its images. Its size is fixed, and its second interface, whose atoms are held, is 12.9 Å away across the Ru. The learned potential PET-MAD proposed forms at the interface from 72 starts. r²SCAN relaxed 7 of those forms, mostly the likeliest to be lowest. The perfect crystal, in a cell of 96 sites, was searched likewise. The starts had the guest both on sites and in holes, and an atom that it replaces goes to the perfect crystal. A guest beside a vacancy wasn't tried, and a large one may lie lower there. Nor was it tried on the sites of the TiN or inside that, where it may lie lower. Relaxations ran to 0.015 eV/Å, looser than the program's default, on 4 k-points with a Gaussian smearing of 0.25 eV. Each energy is a single point on 25 k-points, at a smearing of 0.15 eV, with a search for lower electronic states, extrapolated to no smearing. In those the program solves a few k-points and interpolates to the rest, which isn't its default, and the search's trials take a coarser mesh. The other cells' meshes are about as dense. The other methods are such single points on r²SCAN's lowest structures, scaled to their own volume of Ru: PBEsol (480 eV, lengths × 0.9954) and RPBE (480 eV, lengths × 1.0116). Neighbours are an element's atoms up to 1.25 times as far as its nearest. A segregation energy is a form's energy less that of the guest's lowest form in the perfect crystal, so a negative one means that the interface binds it. Whether the guest would dissolve or precipitate isn't tested.", "known_errors": "In our tests on 6 cases at interfaces, twice the area moved the lowest segregation energy by 0.04 eV on average (8% of the mean size, and at most 0.11 eV), and the change in the work of separation by 0.07 eV on average (8% of the mean size, and at most 0.18 eV). Harder searches on other potentials found a form over 0.05 eV lower, in the bulk or at the interface, in none of 20 random cases, and on the faces in 4 of 20. None of those tests had a compound wire or SiO2. ", "lab_check": "Too few measurements could be compared to pass or fail our segregation energies at interfaces. Against the only one, a loosely measured enthalpy at Al's interface with Al₂O₃, r²SCAN bound the guest too weakly, by 57% of the measured size.", "clean_interface": {"method": "r²SCAN", "surface_cells_of_wire_and_partner": [16, 13], "angle_between_their_shortest_lattice_vectors_deg": 13.9, "wire_strain_percent": 0, "partner_principal_strains_percent": [0.3, 0.3], "wire_thickness_A": 12.9, "partner_thickness_A": 9.5, "wire_atoms_in_a_full_layer": 16, "wire_atoms_added_at_the_interface": 0, "wires_outer_layers": [{"atoms": 16, "spacing_from_the_partners_first_layer_A": 2.24}], "pairs_across_the_interface": {"Ru-N": {"shortest_A": 3.45}, "Ru-Ti": {"shortest_A": 2.41, "within_3.67_A": {"pairs_per_nm2": 53.3, "mean_A": 2.99}}}, "work_of_separation_J_m2": 5.19, "work_of_parting_one_layer_within_the_wire_J_m2": 4.95, "found_by": "learned potentials' searches over translations and the number of the wire's atoms, with the lowest forms relaxed in r²SCAN. The orientation and termination were chosen, and the interface was kept sharp."}, "in_the_perfect_crystal": [{"form": "interstitial", "r²SCAN": {"nearest_site_of_the_clean_cell_A": 1.89, "guest_to_neighbours_A": {"Ru": [2.0, 2.0, 2.0, 2.0, 2.0, 2.0]}, "guest_Voronoi_volume_A3": 8.0, "largest_move_of_the_host_A": 0.11, "guest_Bader_charge_e": -0.9}}, {"form": "off its site, with one Ru site left empty 1.6 Å away", "r²SCAN": {"site_without_the_guest": {"neighbours": "12 Ru at a mean 2.67 Å", "Voronoi_volume_A3": 13.5}, "guest_off_that_site_A": 1.59, "guest_to_neighbours_A": {"Ru": [1.97, 1.97, 1.97, 1.98, 2.2]}, "guest_Voronoi_volume_A3": 11.5, "largest_move_of_the_host_A": 0.08, "guest_Bader_charge_e": -0.77, "above_the_lowest_eV": 1.9}}], "at_the_interface": [{"form": "interstitial, on the plane", "such_places_per_nm2": 2.96, "r²SCAN": {"nearest_site_of_the_clean_cell_A": 1.67, "guest_to_neighbours_A": {"Ru": [1.92, 1.98, 2.01], "Ti": [2.05, 2.18, 2.18]}, "guest_Voronoi_volume_A3": 8.7, "largest_move_of_the_host_A": 0.26, "guest_Bader_charge_e": -1.31, "segregation_energy_eV": -2.03}}, {"form": "interstitial, on the plane", "such_places_per_nm2": 2.96, "r²SCAN": {"nearest_site_of_the_clean_cell_A": 1.64, "guest_to_neighbours_A": {"Ru": [1.91, 1.95, 2.08], "Ti": [2.07, 2.07, 2.39]}, "guest_Voronoi_volume_A3": 8.9, "largest_move_of_the_host_A": 0.29, "guest_Bader_charge_e": -1.28, "segregation_energy_eV": -1.64}}, {"form": "interstitial, on the plane", "such_places_per_nm2": 0.99, "r²SCAN": {"nearest_site_of_the_clean_cell_A": 1.94, "guest_to_neighbours_A": {"Ru": [2.0, 2.0, 2.0], "Ti": [2.13, 2.14, 2.14]}, "guest_Voronoi_volume_A3": 9.4, "largest_move_of_the_host_A": 0.08, "guest_Bader_charge_e": -1.26, "segregation_energy_eV": -1.51}}, {"form": "interstitial, on the plane", "such_places_per_nm2": 2.96, "r²SCAN": {"nearest_site_of_the_clean_cell_A": 1.69, "guest_to_neighbours_A": {"Ru": [1.94, 1.97, 2.03], "Ti": [2.07, 2.2, 2.28], "N": [2.59]}, "guest_Voronoi_volume_A3": 9.4, "largest_move_of_the_host_A": 0.26, "guest_Bader_charge_e": -1.23, "segregation_energy_eV": -1.36}}, {"form": "interstitial, on the plane", "such_places_per_nm2": 2.96, "r²SCAN": {"nearest_site_of_the_clean_cell_A": 1.77, "guest_to_neighbours_A": {"Ru": [1.93, 1.95, 2.01], "Ti": [2.08, 2.1, 2.25], "N": [2.56]}, "guest_Voronoi_volume_A3": 8.6, "largest_move_of_the_host_A": 0.16, "guest_Bader_charge_e": -1.26, "segregation_energy_eV": -0.93}}, {"form": "interstitial, on the plane", "such_places_per_nm2": 2.96, "r²SCAN": {"nearest_site_of_the_clean_cell_A": 1.36, "guest_to_neighbours_A": {"Ru": [1.86, 2.05, 2.05], "Ti": [1.97, 2.21, 2.4]}, "guest_Voronoi_volume_A3": 9.1, "largest_move_of_the_host_A": 0.51, "guest_Bader_charge_e": -1.27, "segregation_energy_eV": -0.8}}], "lowest_form": {"segregation_energy_eV": {"r²SCAN": -2.03, "PBEsol": -1.97, "RPBE": -1.82}, "agreement": "The methods agree on the sign. In r²SCAN, PBEsol and RPBE the interface binds the guest. They span 0.21 eV, or 10% of the largest."}, "cohesion": {"method": "The cell is parted between its two materials by 13 Å of vacuum, with a dipole correction, and relaxed. The change in the work of separation is the guest's energy on the faces less that in its lowest form at the interface (Rice and Wang's measure), so a positive one strengthens it and a negative one embrittles it. This is ideal brittle parting, with no plasticity, and it matters only as far as the guest gathers there. r²SCAN relaxed 3 of the potential's forms on the faces. The two materials stay joined at the cell's second interface.", "lab_check": "This sort missed its lab check, of the sign of a guest's effect on adhesion. With the guest in the lowest form that counted on either face, r²SCAN (in some cases r²SCAN+rVV10) had the right sign in 12 of 13 cases where it lowers a measured adhesion, and in 6 of 11 where it raises one (3 of 11 before we found values on oxides' faces unsound, and stopped counting them). With the guest kept on the wire's face those were 9 of 13 and 9 of 11. Most of the measurements are loose, and a bare face can be far more reactive than a real one.", "doubts": ["Some of these results are doubtful; see the notes after them."], "with_the_guest_on_the_face_of_the_wire": {"form": "added, 1.0 Å beyond the outermost plane of the face of Ru", "r²SCAN": {"guest_to_neighbours_A": {"Ru": [1.92, 1.92, 1.92]}, "largest_move_of_the_host_A": 0.12, "guest_Bader_charge_e": -0.68, "change_in_work_function_eV": 0.12, "segregation_energy_eV": -1.76}, "change_in_work_of_separation_eV_per_guest": {"r²SCAN": 0.27, "PBEsol": 0.38, "RPBE": 0.25}, "at_this_coverage": {"r²SCAN": {"J_m2": 0.04, "percent_of_the_clean_work": 0.8}}, "agreement": "The methods agree on the sign. In r²SCAN, PBEsol and RPBE it raises the work of separation of the interface. They span 0.13 eV, or 34% of the largest."}, "with_the_guest_on_the_face_of_the_other_material": {"form": "added, 1.2 Å beyond the outermost plane of the face of TiN", "r²SCAN": {"guest_to_neighbours_A": {"Ti": [1.98, 1.98, 1.98]}, "largest_move_of_the_host_A": 0.13, "guest_Bader_charge_e": -1.56, "change_in_work_function_eV": 0.15, "segregation_energy_eV": -1.7}, "change_in_work_of_separation_eV_per_guest": {"r²SCAN": 0.32, "PBEsol": 0.52, "RPBE": 0.27}, "at_this_coverage": {"r²SCAN": {"J_m2": 0.05, "percent_of_the_clean_work": 1.0}}, "agreement": "The methods agree on the sign. In r²SCAN, PBEsol and RPBE it raises the work of this parting, which isn't the easiest. They span 0.25 eV, or 48% of the largest."}, "notes_on_the_results": {"doubts": ["In r²SCAN, PBEsol and RPBE, on the faces, the cell without the guest is magnetic, and the guest can change its moments.", "The clean Ru parts more easily within itself, so this isn't where the joint would break, and its own atoms may also gain by staying on the other face."]}}, "structure": {"about": "The lowest form at the interface, relaxed in r²SCAN, in Å, from the guest outwards. The interface is normal to z.", "cell": [[10.817, 0.0, 0.0], [-5.409, 9.368, 0.0], [5.409, -3.123, 22.366]], "atoms": "C 0.00 0.00 0.00; Ru -1.36 0.76 -1.13; Ru 0.13 -1.68 -1.04; Ru 1.53 0.80 -1.04; Ti 1.49 -0.50 1.32; Ti -1.39 -1.13 1.23; Ti -0.55 1.73 1.22; N 1.06 1.22 2.43; N 0.22 -1.64 2.44; N -1.83 0.54 2.39; Ru 0.14 -0.05 -3.22; Ru -2.62 -1.61 -1.04; Ru 0.16 3.10 -1.02; Ru 2.81 -1.57 -1.02; Ti 2.28 2.41 1.21; Ti 0.62 -3.30 1.24; Ti -0.20 0.04 3.63; Ti -3.44 1.07 1.21; Ru -2.56 2.99 -1.05; N 3.17 -0.94 2.42; Ru -1.19 2.30 -3.19; Ru -2.60 -0.08 -3.21; Ru -1.22 -2.38 -3.16; Ru 1.51 2.32 -3.16; Ru -3.99 0.70 -1.13; Ru -1.15 -3.92 -1.03; Ru 1.50 -2.40 -3.16; Ru 2.82 -0.04 -3.17; N -1.03 3.42 2.37; N -2.67 -2.36 2.40; Ru 4.14 0.81 -1.11; Ru 1.50 -3.97 -1.03; Ru 2.91 3.15 -1.03; Ti 2.73 0.77 3.59; Ti 4.42 0.18 1.22; Ti 3.58 -2.63 1.19; Ti 1.90 -2.12 3.61; Ti 0.62 2.93 3.59; Ti -1.02 -2.85 3.59; Ti -3.11 -0.68 3.57; Ti -2.28 2.22 3.58; Ti -2.33 -4.03 1.19; Ti -2.67 3.94 1.20; N 3.96 1.92 2.35; N 2.29 -3.77 2.40; N 1.46 -0.43 4.85; N 1.87 4.10 2.37; N -0.63 -4.51 2.38; N -0.63 1.74 4.83; N -1.45 -1.16 4.84; N -4.72 -0.19 2.35; N -3.96 2.72 2.33; Ru -1.20 0.73 -5.30; Ru 0.15 -1.62 -5.29; Ru -3.90 2.28 -3.23; Ru 1.50 0.74 -5.29; Ru -3.94 -2.39 -3.18; Ru 0.14 4.64 -3.16; Ru 5.44 -1.58 -1.02; Ru 4.18 -2.41 -3.17; Ru 4.18 -3.99 -1.01; N 2.28 2.44 4.82; N 0.63 -3.31 4.84; N -3.53 1.01 4.80; Ru -2.56 -1.63 -5.32; Ru 0.16 3.08 -5.32; Ru -2.55 4.61 -3.18; Ti 4.81 -1.40 3.59; Ru -5.22 3.07 -1.16; Ru -5.30 -0.06 -3.22; Ti 3.54 3.64 3.57; Ti 1.05 -5.00 3.57; Ru 2.85 -1.61 -5.30; Ti 1.03 1.25 6.07; Ti 0.20 -1.63 6.11; Ti -1.88 0.53 6.07; Ti -5.18 1.49 3.54; N 4.38 0.29 4.81; N 5.24 -3.08 2.37; N 3.56 -2.59 4.83; Ru -2.53 3.07 -5.30; Ru -3.91 0.72 -5.31; Ti -5.69 3.20 1.20; N -2.28 -4.05 4.83; Ru -1.20 -3.95 -5.28; N -2.70 3.90 4.81; Ti 3.96 -4.26 3.58; Ti 6.50 -1.89 1.19; Ti 3.12 -0.90 6.08; Ti -1.06 3.42 6.06; Ti -2.70 -2.36 6.07; N -0.26 0.05 7.30; Ru 0.16 -0.06 -7.47; Ti 5.64 -4.76 1.20; Ti 3.95 1.96 6.06; Ti 2.29 -3.79 6.07; Ti -0.62 -4.52 6.07; Ru -5.27 -1.63 -5.29; Ru -1.19 5.41 -5.29; Ru -5.25 4.64 -3.20; Ru -6.62 2.32 -3.22; Ti -3.96 2.70 6.06; N 2.70 0.79 7.26; N 1.88 -2.07 7.30; N 0.59 2.93 7.27; Ru -2.53 -0.08 -7.45; Ru -1.18 2.28 -7.46; N -1.02 -2.87 7.30; Ru -1.17 -2.41 -7.46; N -2.33 2.22 7.25; N -3.15 -0.68 7.26; Ru 1.52 2.29 -7.46; Ru 6.87 -3.91 -1.01; Ru 2.85 -0.05 -7.45; Ru 1.52 -2.40 -7.46; N -5.61 3.17 4.80; Ru -5.25 3.08 -5.31; N 6.47 -1.88 4.82; Ru -3.89 5.42 -5.28; Ru -6.63 0.73 -5.30; Ti 6.89 -3.57 3.58; Ti 6.04 -0.19 6.06; Ti 1.42 -0.32 8.43; Ti 5.21 -3.06 6.06; Ti -0.68 1.75 8.44; Ti -1.54 -1.22 8.43; Ru -3.88 2.28 -7.43; Ru -3.89 -2.41 -7.46; Ru 0.17 4.63 -7.46; N 4.79 -1.36 7.25; N 5.62 -4.76 4.82; N 3.54 3.63 7.25; N 1.05 -5.00 7.26; Ru 4.21 -2.40 -7.46; Ti 2.25 2.49 8.45; Ti 0.72 -3.34 8.43; Ru -5.25 -0.06 -7.43; Ru -2.53 4.63 -7.46; Ti -3.58 1.01 8.41; N 5.61 1.49 7.23; N 3.95 -4.25 7.27; Ti 4.37 0.32 8.41; Ti 3.57 -2.56 8.44; Ru -1.19 0.70 -9.56; Ru 1.51 0.73 -9.57; Ru 0.18 -1.62 -9.59; Ru -7.97 4.66 -3.17; Ru -2.52 -1.65 -9.57; Ru -7.97 3.09 -5.29; Ru 0.17 3.06 -9.58; Ru 2.88 -1.59 -9.57; Ru -6.60 2.29 -7.43; Ru -5.23 4.64 -7.45; Ru -3.88 0.69 -9.52; Ru -2.51 3.05 -9.55; Ti 2.74 -5.47 8.45; Ti -5.61 3.15 8.41; N 6.87 -3.57 7.27; Ru 0.31 1.46 10.66; Ti 6.42 -1.91 8.45; Ti 7.28 -5.25 6.06; Ru -1.11 -0.80 10.77; Ru 1.57 -0.91 10.77; Ru -5.24 -1.62 -9.55; Ru -2.48 1.48 10.66; Ru -1.17 5.42 -9.58; Ru 2.96 1.45 10.66; Ti 5.61 -4.75 8.44; Ru 0.13 -3.18 10.77; Ru -5.20 3.07 -9.52; Ru 4.23 -0.87 10.66; Ru 2.82 -3.27 10.66; Ru -6.60 0.74 -9.52; Ru -3.85 5.42 -9.57; Ru -7.94 4.63 -7.46; Ru -9.32 5.41 -5.29; Ru 1.48 -5.56 10.66; Ru 5.61 1.49 10.67; Ru 5.56 -3.19 10.64; Ti 8.52 -4.08 8.44; Ru 4.28 -5.57 10.64; Ru 6.97 -0.77 10.66; Ru -7.93 3.07 -9.55; Ru -6.55 5.40 -9.57; Ru 8.28 -3.08 10.66; Ru 6.98 -5.49 10.64; Ru -9.27 5.39 -9.58; Ru 9.66 -5.50 10.66"}, "run_times": ["relaxations with the learned potential PET-MAD, which propose the guest's sites, 3 runs (96 to 187 atoms): 161 to 448 s each on 16 vCPUs (AMD EPYC, Intel Xeon).", "r²SCAN relaxation, 4 runs (96 to 187 atoms): 80 to 395 s each on 8 vCPUs (AMD EPYC).", "r²SCAN single point, with a search for lower electronic states, in the DFT code, 3 runs (96 to 97 atoms): 664 to 1,018 s each on 8 vCPUs (AMD EPYC).", "PBEsol stresses of the perfect crystal, for its lattice, in the DFT code (2 atoms): 13 s on 16 vCPUs (AMD EPYC).", "PBEsol single point, with a search for lower electronic states, in the DFT code, 2 runs (96 to 97 atoms): 578 to 591 s each on 8 vCPUs (AMD EPYC).", "RPBE stresses of the perfect crystal, for its lattice, in the DFT code (2 atoms): 13 s on 16 vCPUs (AMD EPYC).", "RPBE single point, with a search for lower electronic states, in the DFT code, 2 runs (96 to 97 atoms): 536 to 588 s each on 8 vCPUs (AMD EPYC).", "r²SCAN relaxation, 12 runs (187 to 188 atoms): 13 to 65 s each on one H200.", "r²SCAN single point, with a search for lower electronic states, in the DFT code, 7 runs (187 to 188 atoms): 74 to 196 s each on one H200.", "r²SCAN relaxation, 2 runs (187 to 188 atoms): 14 to 64 s each on one H100.", "r²SCAN single point, with a search for lower electronic states, in the DFT code, 3 runs (188 atoms): 78 to 127 s each on one H100.", "PBEsol single point, with a search for lower electronic states, in the DFT code, 3 runs (187 to 188 atoms): 45 to 111 s each on one H200.", "RPBE single point, with a search for lower electronic states, in the DFT code, 2 runs (188 atoms): 41 to 42 s each on one H200.", "RPBE single point, with a search for lower electronic states, in the DFT code, 3 runs (187 to 188 atoms): 42 to 133 s each on one H100.", "PBEsol single point, with a search for lower electronic states, in the DFT code, 2 runs (187 to 188 atoms): 45 to 51 s each on one H100."]}